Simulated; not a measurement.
{"formula": "La2Ni5C3", "space_group": "P4/mbm", "property": "Seebeck coefficient against doping and temperature", "of": {"carriers": "electrons"}, "method": {"name": "Boltzmann equation at a constant relaxation time, on r²SCAN's bands with spin–orbit coupling", "program": "The DFT code and BoltzTraP2 26.3.1", "known_error": "In our tests on six undoped semimetals at 300 K, it had the wrong sign in four, and missed the measured coefficients by 9 to 177 μV/K. In later tests with the DFT code on ScAs and WSi₂, whose bands overlap by over 1 eV, it had the right signs, and missed their small coefficients by up to 7 μV/K. Our only test on a doped crystal whose bands overlap by over 0.1 eV in r²SCAN was Cu₃SbSe₄, which is really a semiconductor, and there it missed measured coefficients by up to 340 μV/K. Our checks add no k-points between the lines that a note describes, so a value can occasionally be off by several times what they show, above all where many bands cross near an edge, as in a supercell."}, "notes": ["Each mass is that of one parabolic band with as many electrons and the same conductivity or Seebeck coefficient. Those are of the electrons alone, and count the undoped crystal's own among them.", "The values without an axis are for grains of all orientations side by side.", "While one sign of carrier conducts, the coefficient depends on how the relaxation time changes with energy, and not on its length. The second set of values has scattering in proportion to the density of states, which in doped crystals missed measurements by more, nearly always falling short, and sometimes had the wrong sign. Among undoped semimetals it had the measured sign in CoSi, NbP, NbAs, TaAs and ScAs, but on r²SCAN's bands not in Fe₂VAl.", "Doping only moves the Fermi level in the static crystal's bands, which is crude at 10²¹ per cm³. Phonon drag and polarons are left out, and whether the crystal can be so doped or so heated isn't calculated."], "caution": "Some of these results are doubtful; see the notes after them.", "values": {"net_doping_per_cm3": [1e+18, 1e+19, 1e+20, 1e+21], "seebeck_coefficient_microvolt_per_K": {"300 K": [45, 44, 37, -45], "600 K": [39, 38, 32, -36], "900 K": [22, 21, 17, -27]}, "seebeck_coefficient_with_scattering_by_density_of_states_microvolt_per_K": {"300 K": [15, 15, 12, -19], "600 K": [8, 8, 4, -37], "900 K": [-14, -14, -17, -42]}, "seebeck_coefficient_by_axis_microvolt_per_K": {"a": {"300 K": [55, 55, 48, -36], "600 K": [57, 56, 50, -25], "900 K": [39, 38, 34, -16]}, "c": {"300 K": [23, 22, 14, -59], "600 K": [0, 0, -6, -56], "900 K": [-16, -16, -20, -50]}}, "conductivity_over_relaxation_time_1e18_per_ohm_m_s": {"300 K": [22, 22, 22, 23], "600 K": [33, 33, 33, 33], "900 K": [46, 46, 45, 46]}, "conductivity_over_relaxation_time_by_axis_1e18_per_ohm_m_s": {"a": {"300 K": [23, 23, 22, 21], "600 K": [34, 34, 33, 32], "900 K": [48, 48, 47, 46]}, "c": {"300 K": [22, 22, 21, 28], "600 K": [32, 32, 32, 36], "900 K": [42, 42, 42, 46]}}, "undoped_seebeck_coefficient_microvolt_per_K": {"300 K": 45, "600 K": 39, "900 K": 22}, "undoped_seebeck_coefficient_with_scattering_by_density_of_states_microvolt_per_K": {"300 K": 15, "600 K": 8, "900 K": -14}, "undoped_seebeck_coefficient_by_axis_microvolt_per_K": {"a": {"300 K": 55, "600 K": 57, "900 K": 39}, "c": {"300 K": 23, "600 K": 0, "900 K": -16}}, "undoped_conductivity_over_relaxation_time_1e18_per_ohm_m_s": {"300 K": 22, "600 K": 33, "900 K": 46}, "undoped_conductivity_over_relaxation_time_by_axis_1e18_per_ohm_m_s": {"a": {"300 K": 23, "600 K": 34, "900 K": 48}, "c": {"300 K": 22, "600 K": 32, "900 K": 42}}, "undoped_carriers_of_each_sign_per_cm3": {"300 K": 3.6e+20, "600 K": 6.6e+20, "900 K": 1e+21}, "fermi_level_above_the_conduction_band_bottom_eV": {"300 K": [0.07, 0.07, 0.08, 0.14], "600 K": [0.08, 0.08, 0.08, 0.14], "900 K": [0.09, 0.09, 0.09, 0.14]}, "conductivity_mass_in_electron_masses": {"300 K": [1.4, 1.4, 1.4, 1.5], "600 K": [1.4, 1.4, 1.5, 1.5], "900 K": [1.5, 1.5, 1.5, 1.5]}, "seebeck_mass_in_electron_masses": {"300 K": [2.6, 2.6, 2.7, 3.1], "600 K": [3.1, 3.1, 3.1, 3.3], "900 K": [3.1, 3.1, 3.1, 3.1]}, "highest_power_factor_over_relaxation_time_1e10_W_per_m_K2_s": {"300 K": 4.7, "600 K": 4.4, "900 K": 3.4}, "doping_at_that_power_factor_per_cm3": {"300 K": 1e+21, "600 K": 1e+21, "900 K": 1e+21}, "seebeck_coefficient_at_that_power_factor_microvolt_per_K": {"300 K": -45, "600 K": -36, "900 K": -27}, "overlap_of_these_bands_eV": 0.19}, "structure": {"cell": {"a": 8.266, "c": 4.032}, "sites": [["La", "4g", 0.1627, 0.6627, 0], ["Ni", "2a", 0, 0, 0], ["Ni", "8j", 0.0749, 0.2127, 0.5], ["C", "2b", 0, 0, 0.5], ["C", "4h", 0.4419, 0.9419, 0.5]], "relaxed_in": "r²SCAN", "starting_structure": "a measured one from the Crystallography Open Database"}, "ground_state": {"method": "r²SCAN", "program": "dft", "energy_above_hull_meV_per_atom": 0, "magnetic_order": "none"}, "notes_on_the_results": {"notes": ["The undoped crystal's own electrons and holes change the coefficient by 10 μV/K or more up to 10²¹ per cm³ at 300 K, up to 10²¹ at 600 K and up to 10²¹ at 900 K, and the second set's often at heavier doping and lower temperature too. Those values, of which some even have their sign reversed, hang on the overlap, and on giving electrons and holes the same relaxation time. r²SCAN can close a real gap.", "The bands have an overlap of 0.19 eV, against an overlap of 0.27 eV without spin–orbit coupling. A narrow gap or an overlap can change much with the method, and these results with it. r²SCAN puts empty f bands too low and filled ones too high, so these results would be unreliable if the narrow f bands of La lay near a band edge, which this calculation doesn't tell.", "Within 0.3 eV of their bottom, the conduction bands have minima at Z (one valley), at a point near k = (0.35, 0.29, 0.5) (4 valleys, 0.09 eV higher), at a point near k = (0.35, 0, 0.5) (4 valleys, 0.16 eV higher), at Γ (one valley, 0.17 eV higher) and further off at other points. Here k is in the reciprocal axes of the conventional cell. Valleys with a barrier of under 15 meV between them count as one. Where two bands cross, the interpolation can make the crossing look like a valley.", "The sums count the calculated bands' states within 1.2 eV of the band edges, with BoltzTraP2's limit on the Fermi function's argument (fd._FD_XMAX) set to 60. For the second set, our script finds the mean squared velocity at each energy in bins of 0.005 meV, on up to eight randomly shifted k-meshes.", "BoltzTraP2 interpolated the bands from 1,316 k-points that symmetry leaves distinct, and misses further points near the edges by about 1 meV. The crystal's lattice planes lie up to 8.3 Å apart, so each k-point near a band edge was put on a line of 16 across the zone, at right angles to those planes. As a check, the sums were repeated with lines of half as many, and on a coarser mesh of the interpolated bands, each time with other random shifts. That changes the given tables of Seebeck coefficients and conductivities by 1% or less, with a coefficient's size taken as at least 86 μV/K and at most 500.", "If the real crystal has a gap, even HSE06 may leave it too narrow or closed, since the structure was relaxed without one, which can move the bonds that set it.", "The undoped values hang on the overlap, and the coefficient above all on the assumption that electrons and holes have the same relaxation time. At 900 K the two sets disagree even in its sign, so the bands alone don't settle it.", "The highest power factor is sought among the dopings of 10¹⁷ to 10²¹ per cm³ that give the coefficient the carriers' own sign, and leave the Fermi level within 0.5 eV of the overlap. At 300, 600 and 900 K it is still rising at one of those limits. At 300, 600 and 900 K its coefficient is under 100 μV/K in size, so the carriers' own conduction of heat would leave a poor thermoelectric."]}, "run_times": {"this_property": ["r²SCAN+SOC single point with band energies, 5 runs (20 atoms, 180 k-points): from 45 s (bands at 27 k-points) to 2.0 min (bands at 125 k-points) on 16 vCPUs (AMD EPYC), summing to 8.3 min.", "r²SCAN+SOC single point with band energies, 6 runs (20 atoms, 180 k-points): from 1.8 min to 4.6 min (both of those: bands at 134 k-points) on 16 vCPUs (Intel Xeon), summing to 20 min.", "BoltzTraP2, band interpolation and Boltzmann transport, 3 runs (20 atoms, 18 bands): from 51 s (1,181 irreducible k-points) to 77 s (1,316 irreducible k-points) on 4 vCPUs (AMD EPYC), summing to 3.1 min.", "BoltzTraP2, band interpolation and search for valleys (20 atoms, 18 bands, 517 irreducible k-points): 12 s on 4 vCPUs (AMD EPYC).", "Together these used 7.7 vCPU-hours."]}}